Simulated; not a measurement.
{"material": "monolayer ZrNCl on graphite", "family": "contacts to monolayer semiconductors", "design": {"channel": "ZrNCl", "contact": "graphite", "face": null}, "system": "monolayer ZrNCl on graphite", "channel": "ZrNCl", "contact": "graphite", "contact_structure": "Bernal", "contact_face": "(0001)", "method": "One unstrained sheet on a slab of the contact, relaxed in r²SCAN+rVV10 by our DFT code, with 0.1 eV of Gaussian smearing, from a structure that the learned potential PET-MAD had chosen and relaxed. The free sheet's HSE06 band edges, with spin–orbit shifts from r²SCAN in VASP, are placed by the electrostatic potential at the sheet's innermost atoms. The values are the cells' weighted mean.", "check_against_measurements": {"summary": "Against published spectra of 18 monolayers on clean conductors (such as those of Bruix et al.), hole barriers were 0.20 eV off (root mean square, and 0.64 at worst), and the change from one channel to another 0.13 eV off, while three monolayer transistors' electron barriers (Xing et al. and Liu et al.) were 0.16 to 0.63 eV under the calculated ones. The change from one contact to another is much less sure: in those spectra it was 0.23 eV off, no better than predicting no change (0.20), and in devices, mostly of thicker flakes that were calculated as one sheet, it was 0.34 eV off against 0.42, a gain that rests on one laboratory's series, with only 5 of 14 large calculated changes measured at half their size or more. One more measured contact gave no result, as its relaxation didn't settle. A later comparison, with one spectrum each of MoSSe, WSSe, PtTe₂, phosphorene, arsenene and PbI₂ (such as that of Sakano et al.), was worse: their hole barriers were 0.38 eV off (0.73 for phosphorene), and a change of channel 0.41 eV, against 0.73 for predicting none. Beyond those, only the dichalcogenides of Mo and W, PtSe₂, InSe and GaSe were compared. The other properties, the metallic compounds and most of the other contacts weren't.", "properties": {"electron barrier": {"bar": "missed, with an error of 0.23 eV in a change of contact in spectra, against 0.20 for predicting no change, though it met the bar in devices and, over all the spectra, for a change of channel", "least_change_taken_as_resolved": "0.45 eV"}, "hole barrier": {"bar": "missed, with an error of 0.23 eV in a change of contact in spectra, against 0.20 for predicting no change, though it met the bar in devices and, over all the spectra, for a change of channel", "least_change_taken_as_resolved": "0.45 eV"}}, "failed": {"a barrier's change between two contacts, against spectra": "an error in a change of 0.23 eV, against a bar of 0.40 and 0.20 for predicting no change, though it beat that against devices"}}, "limits": "This is an ideal, clean and static contact to an undoped sheet, unlike a metal that is evaporated straight onto one. The free sheet's edges are moved rigidly, which leaves out the contact's screening of the gap and the mixing of their states. Barriers read from transistors can be far lower. Only pure Fe, Co and Ni have spin, and no charge density wave is looked for, though a contact's free top layer can relax into one. The sheet can shift one thin slab's work function by up to about 0.3 eV.", "definitions": "The electron barrier is the sheet's conduction edge less the Fermi level, and the hole barrier the Fermi level less its valence edge. The spacing is between the two facing planes of atoms. The work of separation parts the two without letting either relax.", "free_sheet": {"structure": "β", "lattice_A": [3.604, 3.604], "ionisation_energy_eV": 7.379, "electron_affinity_eV": 4.498}, "values": {"electron_barrier_eV": 0.259, "hole_barrier_eV": 2.622, "work_function_of_slab_underside_eV": 4.319, "vacuum_level_change_on_adding_sheet_eV": 0.464, "rigid_work_of_separation_J_per_m2": 0.289, "spacing_between_outer_planes_A": 3.323}, "cells": [{"contact_thickness": "3 layers", "contact_strains": [-0.0215, -0.0215], "area_A2": 44.99, "weight": 0.322, "values": {"electron_barrier_eV": 0.243, "hole_barrier_eV": 2.638, "work_function_of_slab_underside_eV": 4.127, "vacuum_level_change_on_adding_sheet_eV": 0.643, "rigid_work_of_separation_J_per_m2": 0.302, "spacing_between_outer_planes_A": 3.306}, "largest_force_eV_per_A": 0.012, "structure_from_learned_potential": {"cell_A": [[7.207, 0.0, 0.0], [-3.604, 6.242, 0.0], [0.0, 0.0, 31.094]], "symbols": ["Zr", "Zr", "N", "N", "Cl", "Cl", "Zr", "Zr", "N", "N", "Cl", "Cl", "Zr", "Zr", "N", "N", "Cl", "Cl", "Zr", "Zr", "N", "N", "Cl", "Cl", "C", "C", "C", "C", "C", "C", "C", "C", "C", "C", "C", "C", "C", "C", "C", "C", "C", "C", "C", "C", "C", "C", "C", "C", "C", "C", "C", "C", "C", "C", "C", "C", "C", "C", "C", "C", "C", "C", "C", "C", "C", "C", "C", "C", "C", "C", "C", "C", "C", "C", "C", "C", "C", "C"], "positions_A": [[2.826, 3.978, 22.292], [4.625, 5.019, 19.676], [2.825, 3.978, 20.112], [4.626, 5.017, 21.835], [2.824, 6.057, 24.094], [2.821, 6.062, 17.839], [1.024, 7.099, 22.292], [2.823, 8.14, 19.676], [1.022, 7.098, 20.114], [2.824, 8.138, 21.835], [1.022, 9.177, 24.094], [1.026, 9.179, 17.838], [6.429, 3.978, 22.292], [8.229, 5.019, 19.676], [6.428, 3.978, 20.113], [8.231, 5.016, 21.836], [6.427, 6.056, 24.094], [6.426, 6.061, 17.841], [4.627, 7.099, 22.292], [6.427, 8.14, 19.676], [4.626, 7.099, 20.114], [6.429, 8.138, 21.835], [4.625, 9.176, 24.094], [4.624, 9.181, 17.839], [4.93, 0.026, 14.45], [3.728, 2.106, 14.452], [2.527, 0.026, 14.441], [2.527, 4.187, 14.444], [1.326, 2.106, 14.446], [0.125, 0.026, 14.444], [0.125, 4.187, 14.452], [6.131, 2.106, 14.463], [4.93, 4.187, 14.454], [2.527, 5.574, 14.442], [4.93, 1.413, 14.458], [0.125, 5.574, 14.447], [3.728, 3.494, 14.45], [2.527, 1.413, 14.445], [-2.278, 5.574, 14.444], [1.326, 3.494, 14.444], [0.125, 1.413, 14.453], [-1.076, 3.494, 14.461], [4.805, 0.0, 10.778], [3.604, 2.081, 10.778], [2.402, 0.0, 10.778], [2.402, 4.161, 10.778], [1.201, 2.081, 10.778], [0.0, 0.0, 10.778], [0.0, 4.161, 10.778], [6.006, 2.081, 10.778], [4.805, 4.161, 10.778], [1.201, 4.855, 10.778], [3.604, 0.694, 10.778], [-1.201, 4.855, 10.778], [2.402, 2.774, 10.778], [1.201, 0.694, 10.778], [3.604, 4.855, 10.778], [0.0, 2.774, 10.778], [6.006, 0.694, 10.778], [4.805, 2.774, 10.778], [4.805, 0.0, 7.0], [3.604, 2.081, 7.0], [2.402, 0.0, 7.0], [2.402, 4.161, 7.0], [1.201, 2.081, 7.0], [0.0, 0.0, 7.0], [0.0, 4.161, 7.0], [6.006, 2.081, 7.0], [4.805, 4.161, 7.0], [2.402, 5.548, 7.0], [4.805, 1.387, 7.0], [0.0, 5.548, 7.0], [3.604, 3.468, 7.0], [2.402, 1.387, 7.0], [-2.402, 5.548, 7.0], [1.201, 3.468, 7.0], [0.0, 1.387, 7.0], [-1.201, 3.468, 7.0]]}, "structure_after_dft": {"cell_A": [[7.207, 0.0, 0.0], [-3.604, 6.242, 0.0], [0.0, 0.0, 31.094]], "symbols": ["Zr", "Zr", "N", "N", "Cl", "Cl", "Zr", "Zr", "N", "N", "Cl", "Cl", "Zr", "Zr", "N", "N", "Cl", "Cl", "Zr", "Zr", "N", "N", "Cl", "Cl", "C", "C", "C", "C", "C", "C", "C", "C", "C", "C", "C", "C", "C", "C", "C", "C", "C", "C", "C", "C", "C", "C", "C", "C", "C", "C", "C", "C", "C", "C", "C", "C", "C", "C", "C", "C", "C", "C", "C", "C", "C", "C", "C", "C", "C", "C", "C", "C", "C", "C", "C", "C", "C", "C"], "positions_A": [[2.818, 3.974, 21.959], [4.619, 5.014, 19.342], [2.818, 3.974, 19.788], [4.619, 5.014, 21.506], [2.818, 6.054, 23.763], [2.816, 6.056, 17.53], [1.016, 7.095, 21.96], [2.817, 8.135, 19.342], [1.016, 7.095, 19.789], [2.818, 8.135, 21.506], [1.016, 9.175, 23.763], [1.017, 9.174, 17.53], [6.421, 3.974, 21.96], [8.223, 5.014, 19.342], [6.421, 3.974, 19.789], [8.223, 5.014, 21.506], [6.421, 6.055, 23.763], [6.422, 6.054, 17.53], [4.619, 7.095, 21.959], [6.421, 8.135, 19.342], [4.619, 7.095, 19.789], [6.421, 8.135, 21.506], [4.62, 9.175, 23.763], [4.618, 9.176, 17.53], [4.887, 0.008, 14.223], [3.686, 2.089, 14.23], [2.485, 0.008, 14.214], [2.485, 4.169, 14.217], [1.284, 2.089, 14.218], [0.082, 0.008, 14.218], [0.082, 4.169, 14.223], [6.088, 2.088, 14.24], [4.887, 4.169, 14.23], [2.485, 5.556, 14.216], [4.887, 1.395, 14.236], [0.082, 5.556, 14.218], [3.686, 3.476, 14.227], [2.485, 1.395, 14.219], [-2.32, 5.556, 14.219], [1.284, 3.476, 14.216], [0.082, 1.395, 14.227], [-1.119, 3.476, 14.236], [4.805, 0.0, 10.889], [3.604, 2.081, 10.889], [2.402, 0.0, 10.889], [2.402, 4.161, 10.889], [1.201, 2.081, 10.889], [0.0, 0.0, 10.889], [0.0, 4.161, 10.889], [6.006, 2.081, 10.889], [4.805, 4.161, 10.889], [1.201, 4.855, 10.889], [3.604, 0.694, 10.889], [-1.201, 4.855, 10.889], [2.402, 2.774, 10.889], [1.201, 0.694, 10.889], [3.604, 4.855, 10.889], [0.0, 2.774, 10.889], [6.006, 0.694, 10.889], [4.805, 2.774, 10.889], [4.805, 0.0, 7.547], [3.604, 2.081, 7.547], [2.402, 0.0, 7.547], [2.402, 4.161, 7.547], [1.201, 2.081, 7.547], [0.0, 0.0, 7.547], [0.0, 4.161, 7.547], [6.006, 2.081, 7.547], [4.805, 4.161, 7.547], [2.402, 5.548, 7.547], [4.805, 1.387, 7.547], [0.0, 5.548, 7.547], [3.604, 3.468, 7.547], [2.402, 1.387, 7.547], [-2.402, 5.548, 7.547], [1.201, 3.468, 7.547], [0.0, 1.387, 7.547], [-1.201, 3.468, 7.547]]}}, {"contact_thickness": "3 layers", "contact_strains": [0.0102, 0.0102], "area_A2": 101.22, "weight": 0.678, "values": {"electron_barrier_eV": 0.267, "hole_barrier_eV": 2.615, "work_function_of_slab_underside_eV": 4.409, "vacuum_level_change_on_adding_sheet_eV": 0.379, "rigid_work_of_separation_J_per_m2": 0.284, "spacing_between_outer_planes_A": 3.331}, "largest_force_eV_per_A": 0.001, "structure_from_learned_potential": {"cell_A": [[10.811, 0.0, 0.0], [-5.405, 9.363, 0.0], [0.0, 0.0, 30.947]], "symbols": ["Zr", "Zr", "N", "N", "Cl", "Cl", "Zr", "Zr", "N", "N", "Cl", "Cl", "Zr", "Zr", "N", "N", "Cl", "Cl", "Zr", "Zr", "N", "N", "Cl", "Cl", "Zr", "Zr", "N", "N", "Cl", "Cl", "Zr", "Zr", "N", "N", "Cl", "Cl", "Zr", "Zr", "N", "N", "Cl", "Cl", "Zr", "Zr", "N", "N", "Cl", "Cl", "Zr", "Zr", "N", "N", "Cl", "Cl", "C", "C", "C", "C", "C", "C", "C", "C", "C", "C", "C", "C", "C", "C", "C", "C", "C", "C", "C", "C", "C", "C", "C", "C", "C", "C", "C", "C", "C", "C", "C", "C", "C", "C", "C", "C", "C", "C", "C", "C", "C", "C", "C", "C", "C", "C", "C", "C", "C", "C", "C", "C", "C", "C", "C", "C", "C", "C", "C", "C", "C", "C", "C", "C", "C", "C", "C", "C", "C", "C", "C", "C", "C", "C", "C", "C", "C", "C", "C", "C", "C", "C", "C", "C", "C", "C", "C", "C", "C", "C", "C", "C", "C", "C", "C", "C", "C", "C", "C", "C", "C", "C", "C", "C", "C", "C", "C", "C", "C", "C", "C", "C", "C", "C"], "positions_A": [[7.293, 1.687, 22.145], [9.093, 2.726, 19.527], [7.293, 1.685, 19.967], [9.094, 2.725, 21.688], [7.29, 3.766, 23.947], [7.287, 3.761, 17.696], [5.491, 4.808, 22.145], [7.29, 5.846, 19.527], [5.49, 4.806, 19.968], [7.292, 5.845, 21.688], [5.488, 6.887, 23.947], [5.488, 6.886, 17.703], [3.69, 7.928, 22.145], [5.49, 8.968, 19.529], [3.69, 7.928, 19.969], [5.492, 8.967, 21.688], [3.686, 10.008, 23.947], [3.691, 10.005, 17.699], [10.897, 1.687, 22.144], [12.697, 2.726, 19.528], [10.896, 1.686, 19.967], [12.698, 2.726, 21.688], [10.893, 3.765, 23.947], [10.899, 3.768, 17.695], [9.094, 4.807, 22.144], [10.894, 5.847, 19.526], [9.094, 4.805, 19.965], [10.895, 5.845, 21.688], [9.092, 6.886, 23.947], [9.087, 6.887, 17.694], [7.294, 7.927, 22.145], [9.094, 8.967, 19.528], [7.294, 7.926, 19.968], [9.096, 8.966, 21.689], [7.29, 10.007, 23.947], [7.294, 10.008, 17.7], [14.5, 1.686, 22.145], [16.3, 2.726, 19.528], [14.499, 1.685, 19.969], [16.302, 2.725, 21.689], [14.496, 3.766, 23.947], [14.499, 3.765, 17.7], [12.697, 4.807, 22.145], [14.498, 5.848, 19.528], [12.697, 4.807, 19.967], [14.499, 5.846, 21.689], [12.694, 6.887, 23.947], [12.7, 6.891, 17.699], [10.897, 7.927, 22.145], [12.697, 8.968, 19.529], [10.896, 7.925, 19.967], [12.698, 8.967, 21.689], [10.894, 10.008, 23.947], [10.894, 10.007, 17.703], [-3.109, 8.404, 14.292], [-2.824, 5.941, 14.291], [-0.833, 7.419, 14.289], [1.158, 8.897, 14.291], [-0.549, 4.955, 14.29], [1.443, 6.433, 14.288], [3.434, 7.912, 14.293], [-0.264, 2.491, 14.29], [1.727, 3.97, 14.291], [3.719, 5.448, 14.291], [5.71, 6.926, 14.287], [0.02, 0.027, 14.291], [2.012, 1.506, 14.289], [4.003, 2.984, 14.289], [5.995, 4.462, 14.292], [4.288, 0.52, 14.29], [6.279, 1.998, 14.291], [8.271, 3.477, 14.288], [8.555, 1.013, 14.287], [1.443, 0.192, 14.288], [-3.678, 7.09, 14.291], [-1.687, 8.569, 14.292], [5.71, 0.684, 14.286], [-1.402, 6.105, 14.288], [0.589, 7.583, 14.291], [2.581, 9.061, 14.292], [-1.118, 3.641, 14.289], [0.874, 5.119, 14.291], [2.865, 6.597, 14.29], [4.857, 8.076, 14.29], [9.978, 1.177, 14.288], [1.158, 2.655, 14.291], [3.15, 4.134, 14.287], [5.141, 5.612, 14.29], [3.434, 1.67, 14.291], [5.426, 3.148, 14.292], [7.418, 4.627, 14.29], [7.702, 2.163, 14.29], [-3.13, 8.377, 10.676], [-2.845, 5.913, 10.676], [-0.854, 7.392, 10.676], [1.138, 8.87, 10.676], [-0.569, 4.928, 10.676], [1.422, 6.406, 10.676], [3.414, 7.884, 10.676], [-0.284, 2.464, 10.676], [1.707, 3.942, 10.676], [3.698, 5.42, 10.676], [5.69, 6.899, 10.676], [0.0, 0.0, 10.676], [1.992, 1.478, 10.676], [3.983, 2.957, 10.676], [5.974, 4.435, 10.676], [4.268, 0.493, 10.676], [6.259, 1.971, 10.676], [8.25, 3.449, 10.676], [8.535, 0.986, 10.676], [2.845, 0.328, 10.676], [-2.276, 7.227, 10.676], [-0.284, 8.706, 10.676], [7.112, 0.821, 10.676], [0.0, 6.242, 10.676], [1.992, 7.72, 10.676], [3.983, 9.198, 10.676], [0.284, 3.778, 10.676], [2.276, 5.256, 10.676], [4.268, 6.734, 10.676], [-4.552, 8.213, 10.676], [0.569, 1.314, 10.676], [2.56, 2.792, 10.676], [4.552, 4.271, 10.676], [6.544, 5.749, 10.676], [4.836, 1.807, 10.676], [6.828, 3.285, 10.676], [-1.992, 4.763, 10.676], [9.104, 2.3, 10.676], [-3.13, 8.377, 7.0], [-2.845, 5.913, 7.0], [-0.854, 7.392, 7.0], [1.138, 8.87, 7.0], [-0.569, 4.928, 7.0], [1.422, 6.406, 7.0], [3.414, 7.884, 7.0], [-0.284, 2.464, 7.0], [1.707, 3.942, 7.0], [3.698, 5.42, 7.0], [5.69, 6.899, 7.0], [0.0, 0.0, 7.0], [1.992, 1.478, 7.0], [3.983, 2.957, 7.0], [5.974, 4.435, 7.0], [4.268, 0.493, 7.0], [6.259, 1.971, 7.0], [8.25, 3.449, 7.0], [8.535, 0.986, 7.0], [1.422, 0.164, 7.0], [-3.698, 7.063, 7.0], [-1.707, 8.541, 7.0], [5.69, 0.657, 7.0], [-1.422, 6.077, 7.0], [0.569, 7.556, 7.0], [2.56, 9.034, 7.0], [-1.138, 3.614, 7.0], [0.854, 5.092, 7.0], [2.845, 6.57, 7.0], [4.836, 8.049, 7.0], [9.957, 1.15, 7.0], [1.138, 2.628, 7.0], [3.13, 4.106, 7.0], [5.121, 5.585, 7.0], [3.414, 1.643, 7.0], [5.406, 3.121, 7.0], [7.397, 4.599, 7.0], [7.682, 2.135, 7.0]]}, "structure_after_dft": {"cell_A": [[10.811, 0.0, 0.0], [-5.405, 9.363, 0.0], [0.0, 0.0, 30.947]], "symbols": ["Zr", "Zr", "N", "N", "Cl", "Cl", "Zr", "Zr", "N", "N", "Cl", "Cl", "Zr", "Zr", "N", "N", "Cl", "Cl", "Zr", "Zr", "N", "N", "Cl", "Cl", "Zr", "Zr", "N", "N", "Cl", "Cl", "Zr", "Zr", "N", "N", "Cl", "Cl", "Zr", "Zr", "N", "N", "Cl", "Cl", "Zr", "Zr", "N", "N", "Cl", "Cl", "Zr", "Zr", "N", "N", "Cl", "Cl", "C", "C", "C", "C", "C", "C", "C", "C", "C", "C", "C", "C", "C", "C", "C", "C", "C", "C", "C", "C", "C", "C", "C", "C", "C", "C", "C", "C", "C", "C", "C", "C", "C", "C", "C", "C", "C", "C", "C", "C", "C", "C", "C", "C", "C", "C", "C", "C", "C", "C", "C", "C", "C", "C", "C", "C", "C", "C", "C", "C", "C", "C", "C", "C", "C", "C", "C", "C", "C", "C", "C", "C", "C", "C", "C", "C", "C", "C", "C", "C", "C", "C", "C", "C", "C", "C", "C", "C", "C", "C", "C", "C", "C", "C", "C", "C", "C", "C", "C", "C", "C", "C", "C", "C", "C", "C", "C", "C", "C", "C", "C", "C", "C", "C"], "positions_A": [[7.288, 1.689, 21.888], [9.09, 2.729, 19.268], [7.288, 1.689, 19.719], [9.09, 2.729, 21.434], [7.288, 3.77, 23.692], [7.286, 3.766, 17.46], [5.486, 4.81, 21.889], [7.288, 5.85, 19.269], [5.486, 4.81, 19.719], [7.288, 5.85, 21.435], [5.486, 6.89, 23.692], [5.485, 6.89, 17.462], [3.684, 7.931, 21.889], [5.486, 8.971, 19.27], [3.684, 7.931, 19.72], [5.486, 8.971, 21.435], [3.684, 10.012, 23.692], [3.686, 10.008, 17.461], [10.892, 1.689, 21.888], [12.694, 2.73, 19.269], [10.892, 1.689, 19.718], [12.693, 2.73, 21.435], [10.891, 3.77, 23.692], [10.894, 3.77, 17.458], [9.09, 4.81, 21.888], [10.891, 5.85, 19.268], [9.09, 4.81, 19.717], [10.891, 5.85, 21.434], [9.09, 6.89, 23.692], [9.086, 6.892, 17.46], [7.288, 7.931, 21.889], [9.089, 8.971, 19.27], [7.288, 7.93, 19.719], [9.089, 8.971, 21.435], [7.288, 10.012, 23.692], [7.29, 10.012, 17.461], [14.495, 1.689, 21.889], [16.297, 2.729, 19.27], [14.495, 1.689, 19.719], [16.297, 2.729, 21.435], [14.495, 3.77, 23.692], [14.498, 3.771, 17.461], [12.693, 4.81, 21.888], [14.495, 5.85, 19.27], [12.693, 4.81, 19.718], [14.495, 5.85, 21.435], [12.693, 6.89, 23.692], [12.694, 6.893, 17.461], [10.891, 7.93, 21.888], [12.693, 8.971, 19.27], [10.891, 7.93, 19.719], [12.693, 8.971, 21.435], [10.892, 10.011, 23.692], [10.891, 10.011, 17.462], [-3.112, 8.401, 14.132], [-2.828, 5.937, 14.13], [-0.836, 7.415, 14.13], [1.155, 8.894, 14.13], [-0.552, 4.952, 14.131], [1.44, 6.429, 14.127], [3.431, 7.908, 14.134], [-0.268, 2.487, 14.132], [1.724, 3.966, 14.132], [3.716, 5.444, 14.13], [5.707, 6.922, 14.126], [0.017, 0.024, 14.13], [2.009, 1.502, 14.128], [4.0, 2.98, 14.128], [5.992, 4.459, 14.132], [4.285, 0.516, 14.129], [6.276, 1.994, 14.131], [8.268, 3.473, 14.129], [8.552, 1.009, 14.127], [1.44, 0.188, 14.128], [-3.682, 7.086, 14.131], [-1.69, 8.565, 14.134], [5.707, 0.681, 14.126], [-1.405, 6.101, 14.128], [0.586, 7.579, 14.13], [2.578, 9.058, 14.132], [-1.121, 3.637, 14.131], [0.871, 5.116, 14.132], [2.862, 6.594, 14.13], [4.854, 8.072, 14.131], [9.975, 1.174, 14.129], [1.155, 2.652, 14.133], [3.147, 4.13, 14.127], [5.138, 5.608, 14.13], [3.431, 1.666, 14.13], [5.422, 3.144, 14.134], [7.414, 4.623, 14.129], [7.699, 2.159, 14.131], [-3.13, 8.377, 10.778], [-2.845, 5.913, 10.778], [-0.854, 7.392, 10.778], [1.138, 8.87, 10.778], [-0.569, 4.928, 10.778], [1.422, 6.406, 10.778], [3.414, 7.884, 10.778], [-0.284, 2.464, 10.778], [1.707, 3.942, 10.778], [3.698, 5.42, 10.778], [5.69, 6.899, 10.778], [0.0, 0.0, 10.778], [1.992, 1.478, 10.778], [3.983, 2.957, 10.778], [5.974, 4.435, 10.778], [4.268, 0.493, 10.778], [6.259, 1.971, 10.778], [8.25, 3.449, 10.778], [8.535, 0.986, 10.778], [2.845, 0.328, 10.778], [-2.276, 7.227, 10.778], [-0.284, 8.706, 10.778], [7.112, 0.821, 10.778], [0.0, 6.242, 10.778], [1.992, 7.72, 10.778], [3.983, 9.198, 10.778], [0.284, 3.778, 10.778], [2.276, 5.256, 10.778], [4.268, 6.734, 10.778], [-4.552, 8.213, 10.778], [0.569, 1.314, 10.778], [2.56, 2.792, 10.778], [4.552, 4.271, 10.778], [6.544, 5.749, 10.778], [4.836, 1.807, 10.778], [6.828, 3.285, 10.778], [-1.992, 4.763, 10.778], [9.104, 2.3, 10.778], [-3.13, 8.377, 7.421], [-2.845, 5.913, 7.421], [-0.854, 7.392, 7.421], [1.138, 8.87, 7.421], [-0.569, 4.928, 7.421], [1.422, 6.406, 7.421], [3.414, 7.884, 7.421], [-0.284, 2.464, 7.421], [1.707, 3.942, 7.421], [3.698, 5.42, 7.421], [5.69, 6.899, 7.421], [0.0, 0.0, 7.421], [1.992, 1.478, 7.421], [3.983, 2.957, 7.421], [5.974, 4.435, 7.421], [4.268, 0.493, 7.421], [6.259, 1.971, 7.421], [8.25, 3.449, 7.421], [8.535, 0.986, 7.421], [1.422, 0.164, 7.421], [-3.698, 7.063, 7.421], [-1.707, 8.541, 7.421], [5.69, 0.657, 7.421], [-1.422, 6.077, 7.421], [0.569, 7.556, 7.421], [2.56, 9.034, 7.421], [-1.138, 3.614, 7.421], [0.854, 5.092, 7.421], [2.845, 6.57, 7.421], [4.836, 8.049, 7.421], [9.957, 1.15, 7.421], [1.138, 2.628, 7.421], [3.13, 4.106, 7.421], [5.121, 5.585, 7.421], [3.414, 1.643, 7.421], [5.406, 3.121, 7.421], [7.397, 4.599, 7.421], [7.682, 2.135, 7.421]]}}], "notes_on_the_results": {"notes": ["in the slab's own method the sheet's conduction edge lies at +0.00 eV from the Fermi level, so with 0.1 eV of smearing electrons enter that band and hold the Fermi level there; the electron barrier uses HSE06's edge with its spin–orbit shift, which lies at +0.26 eV from that one"]}, "run_times": ["starting structure from the learned potential PET-MAD, 2 runs (78 to 168 atoms): 67 to 122 s each on 16 vCPUs (AMD EPYC).", "r²SCAN+rVV10 relaxation in our DFT code (78 atoms): 605 s on 16 vCPUs (AMD EPYC).", "r²SCAN+rVV10 single point in our DFT code, 2 runs (78 to 168 atoms): 67 to 162 s each on 60 vCPUs (AMD EPYC).", "r²SCAN+rVV10 single points on the whole and its two parts in our DFT code (78 atoms): 239 s on 16 vCPUs (AMD EPYC).", "r²SCAN+rVV10 relaxation in our DFT code (168 atoms): 874 s on 60 vCPUs (Intel Xeon).", "r²SCAN+rVV10 single points on the whole and its two parts in our DFT code (168 atoms): 140 s on 60 vCPUs (AMD EPYC)."]}